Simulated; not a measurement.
{"material": "amorphous Hf₀.₈La₀.₂O₁.₉ on Si₃Ge", "family": "amorphous insulators on silicon, germanium and other cubic channels", "design": {"channel": "Si3Ge", "host": "Hf", "guest": "La", "share": 0.2, "nitrogen": 0}, "what": "one cell of amorphous Hf₀.₈La₀.₂O₁.₉", "formula": "Hf24La6O57", "method": "Quenched from the melt with the learned potential PET-MAD, which also gave the vibrations, and relaxed with its cell in r²SCAN (our DFT code). The gap with vibrations is from one snapshot, so its difference from the gap at rest is noisy. A gap is at Γ. It passes over one filled level for every 20 anions, and up to as many empty ones that are spread over fewer than ten atoms. The optical permittivity is from r²SCAN in VASP.", "check_against_measurements": {"summary": "This method failed its check, against internal photoemission from one group on 12 channels and photoemission from seven groups on silicon. Between channels, a change in the insulator's conduction edge over the channel's valence edge was 0.68 eV off (root mean square), where 0.5 was allowed and predicting no change gives 0.70. A change of insulator was 0.69 eV off for electrons, against 0.64, and 0.87 for holes, against 0.92. Without silica, both were about twice as far off as predicting no change. Against internal photoemission, the conduction edges of insulators other than silica lay 0.5 eV too low on silicon, on average, and 0.5 eV too high on germanium. Barriers for holes were 0.7 eV too high on average, and Al₂O₃'s and HfO₂'s on silicon 0.9 to 2.3 eV too high. Nine of the alloy channels weren't compared, SiGe among them. The channel's gap, which the barrier for electrons subtracts, is unchecked, as are the density, the permittivity and the bonds.", "properties": {}}, "caveats": ["By our own rule, a cell is partly crystallised if its cations' strongest Bragg peak is over half a perfect crystal's. Glassy ones have 0.15 to 0.4 of it, and some lie between.", "The hybrid's gaps of these glasses can miss those of real films by about 2 eV either way. Silica's is 9.9 eV against a measured 8.9 (Afanas'ev and Stesmans, 2000)."], "quench_ps": 13.8, "partly_crystallised": false, "density_g_cm3": 8.0, "optical_permittivity_zz": 3.948, "gap_ev": {"r2scan": 4.492, "hse06": 5.533, "dielectric_dependent_pbe0": 6.312, "dielectric_dependent_pbe0_with_vibrations": 5.903}, "cations": {"Hf": {"anions_around": 6.0, "median_bond_angstrom": 2.078}, "La": {"anions_around": 7.167, "median_bond_angstrom": 2.542}}, "largest_force_left_ev_angstrom": 0.028, "structure_from_learned_potential": {"lattice_angstrom": [[10.781, 0.0, 0.0], [0.0, 10.781, 0.0], [0.0, 0.0, 10.781]], "sites_fractional": [["Hf", 0.5944, 0.2197, 0.2814], ["O", 0.0411, 0.1136, 0.75], ["Hf", 0.3492, 0.3497, 0.0581], ["Hf", 0.2416, 0.1416, 0.3187], ["O", 0.2493, 0.3217, 0.389], ["Hf", 0.3646, 0.1075, 0.8135], ["La", 0.1009, 0.9895, 0.5698], ["O", 0.2732, 0.759, 0.9124], ["O", 0.7591, 0.7325, 0.0552], ["Hf", 0.1327, 0.4192, 0.265], ["La", 0.8984, 0.1565, 0.1503], ["O", 0.5597, 0.7151, 0.8466], ["Hf", 0.9677, 0.6842, 0.4365], ["O", 0.4907, 0.9694, 0.8391], ["O", 0.0348, 0.1694, 0.9847], ["O", 0.5614, 0.3259, 0.4329], ["O", 0.4653, 0.1667, 0.6547], ["O", 0.9638, 0.3876, 0.8162], ["O", 0.79, 0.3225, 0.5705], ["Hf", 0.6383, 0.2737, 0.9854], ["O", 0.2301, 0.252, 0.1643], ["Hf", 0.2146, 0.5873, 0.0285], ["O", 0.7987, 0.5548, 0.7616], ["O", 0.9706, 0.3245, 0.2896], ["O", 0.2068, 0.3915, 0.9462], ["La", 0.8855, 0.5121, 0.9855], ["Hf", 0.1333, 0.7013, 0.7561], ["O", 0.6411, 0.4631, 0.9425], ["O", 0.8599, 0.8248, 0.4909], ["O", 0.6858, 0.1826, 0.8276], ["O", 0.317, 0.96, 0.6831], ["Hf", 0.773, 0.9709, 0.4277], ["O", 0.842, 0.9542, 0.2473], ["O", 0.1247, 0.7962, 0.448], ["La", 0.3447, 0.3495, 0.5675], ["Hf", 0.027, 0.9985, 0.8957], ["O", 0.4448, 0.2287, 0.9422], ["Hf", 0.4456, 0.003, 0.5399], ["O", 0.6058, 0.6106, 0.5894], ["O", 0.3688, 0.8641, 0.4199], ["O", 0.4595, 0.8821, 0.0752], ["O", 0.0672, 0.1138, 0.3663], ["O", 0.9332, 0.7006, 0.2575], ["O", 0.0691, 0.6182, 0.9034], ["O", 0.2924, 0.4903, 0.1871], ["Hf", 0.5205, 0.7131, 0.4512], ["Hf", 0.928, 0.4626, 0.647], ["O", 0.5325, 0.3466, 0.1509], ["La", 0.6493, 0.9213, 0.9625], ["O", 0.0333, 0.6137, 0.6257], ["O", 0.3022, 0.6731, 0.693], ["O", 0.8594, 0.9721, 0.9776], ["O", 0.6479, 0.1263, 0.1111], ["O", 0.7655, 0.1764, 0.3424], ["O", 0.6374, 0.0582, 0.5419], ["O", 0.4679, 0.0959, 0.3327], ["Hf", 0.9327, 0.2377, 0.4515], ["O", 0.623, 0.5773, 0.3473], ["O", 0.0596, 0.5049, 0.1139], ["Hf", 0.2577, 0.8869, 0.0524], ["O", 0.2819, 0.9843, 0.2144], ["O", 0.2566, 0.2486, 0.7415], ["O", 0.0664, 0.8872, 0.055], ["La", 0.5529, 0.5917, 0.1276], ["O", 0.4457, 0.7232, 0.2628], ["O", 0.0582, 0.8669, 0.7592], ["O", 0.121, 0.5673, 0.3742], ["O", 0.5752, 0.3934, 0.6732], ["Hf", 0.0991, 0.2704, 0.8433], ["Hf", 0.6209, 0.5518, 0.7777], ["O", 0.6127, 0.877, 0.3652], ["O", 0.0387, 0.3342, 0.5676], ["Hf", 0.901, 0.8252, 0.1332], ["Hf", 0.2564, 0.6995, 0.3506], ["Hf", 0.4606, 0.9146, 0.2564], ["O", 0.3967, 0.5301, 0.9912], ["Hf", 0.6715, 0.4707, 0.4891], ["O", 0.2863, 0.1023, 0.4958], ["O", 0.3713, 0.6024, 0.4586], ["O", 0.8034, 0.3215, 0.0571], ["O", 0.2306, 0.0257, 0.923], ["Hf", 0.4141, 0.8024, 0.764], ["O", 0.8511, 0.534, 0.4825], ["O", 0.8941, 0.0743, 0.5314], ["O", 0.2235, 0.7275, 0.1583], ["Hf", 0.6499, 0.2142, 0.6526], ["O", 0.5114, 0.834, 0.606]]}, "structure_after_r2scan": {"lattice_angstrom": [[10.758, -0.215, 0.087], [-0.215, 10.73, -0.099], [0.087, -0.099, 10.848]], "sites_fractional": [["Hf", 0.5964, 0.2208, 0.2817], ["O", 0.04, 0.109, 0.7529], ["Hf", 0.3497, 0.3479, 0.0576], ["Hf", 0.2353, 0.1397, 0.3193], ["O", 0.2454, 0.3213, 0.3874], ["Hf", 0.3619, 0.1073, 0.8114], ["La", 0.0887, 0.9866, 0.5707], ["O", 0.276, 0.7598, 0.9112], ["O", 0.7548, 0.7269, 0.0587], ["Hf", 0.1342, 0.4179, 0.2615], ["La", 0.8943, 0.1586, 0.1484], ["O", 0.5634, 0.7219, 0.8409], ["Hf", 0.9683, 0.6864, 0.432], ["O", 0.4882, 0.9732, 0.8405], ["O", 0.0353, 0.1725, 0.9831], ["O", 0.5599, 0.3291, 0.4304], ["O", 0.4645, 0.1674, 0.6539], ["O", 0.9612, 0.389, 0.8144], ["O", 0.7892, 0.3257, 0.57], ["Hf", 0.6373, 0.2733, 0.9869], ["O", 0.2295, 0.2487, 0.1644], ["Hf", 0.2193, 0.5844, 0.0239], ["O", 0.7975, 0.5592, 0.76], ["O", 0.9705, 0.3226, 0.2904], ["O", 0.2098, 0.3886, 0.9465], ["La", 0.8859, 0.5145, 0.9864], ["Hf", 0.1361, 0.7025, 0.7571], ["O", 0.6443, 0.4615, 0.9415], ["O", 0.8687, 0.8328, 0.4886], ["O", 0.6862, 0.1834, 0.8283], ["O", 0.3154, 0.9574, 0.6825], ["Hf", 0.7729, 0.972, 0.4285], ["O", 0.8412, 0.9565, 0.2488], ["O", 0.1273, 0.7983, 0.4447], ["La", 0.3431, 0.3448, 0.5647], ["Hf", 0.0318, 0.9966, 0.8999], ["O", 0.444, 0.2292, 0.9408], ["Hf", 0.4424, 0.0033, 0.5382], ["O", 0.5981, 0.6119, 0.5932], ["O", 0.3699, 0.862, 0.4173], ["O", 0.4631, 0.8794, 0.076], ["O", 0.0606, 0.1114, 0.3647], ["O", 0.9316, 0.7021, 0.2556], ["O", 0.0746, 0.6111, 0.9002], ["O", 0.2959, 0.492, 0.1846], ["Hf", 0.5193, 0.7111, 0.4516], ["Hf", 0.9272, 0.4658, 0.6484], ["O", 0.5315, 0.3449, 0.1509], ["La", 0.6485, 0.9172, 0.9566], ["O", 0.0346, 0.6185, 0.6247], ["O", 0.3034, 0.67, 0.6925], ["O", 0.8619, 0.9676, 0.9835], ["O", 0.6468, 0.1257, 0.1111], ["O", 0.7636, 0.1757, 0.3449], ["O", 0.6369, 0.0571, 0.5454], ["O", 0.4751, 0.0928, 0.3388], ["Hf", 0.9314, 0.2404, 0.4529], ["O", 0.6252, 0.579, 0.3524], ["O", 0.0627, 0.5001, 0.1121], ["Hf", 0.2597, 0.8867, 0.0538], ["O", 0.2882, 0.9844, 0.2155], ["O", 0.2558, 0.2473, 0.7426], ["O", 0.067, 0.8844, 0.0574], ["La", 0.5569, 0.5893, 0.1333], ["O", 0.4476, 0.721, 0.2626], ["O", 0.057, 0.8645, 0.7626], ["O", 0.1154, 0.5677, 0.369], ["O", 0.5777, 0.3932, 0.6742], ["Hf", 0.0945, 0.2732, 0.84], ["Hf", 0.6198, 0.5526, 0.7812], ["O", 0.6147, 0.8749, 0.3649], ["O", 0.0395, 0.3384, 0.5699], ["Hf", 0.8977, 0.8267, 0.1351], ["Hf", 0.2575, 0.699, 0.3474], ["Hf", 0.465, 0.9137, 0.2562], ["O", 0.4028, 0.5305, 0.9893], ["Hf", 0.6703, 0.4749, 0.4937], ["O", 0.2827, 0.101, 0.4931], ["O", 0.3658, 0.6014, 0.4551], ["O", 0.8024, 0.3253, 0.0601], ["O", 0.2307, 0.0243, 0.9263], ["Hf", 0.4176, 0.8036, 0.7611], ["O", 0.8512, 0.5372, 0.4849], ["O", 0.8896, 0.0807, 0.5372], ["O", 0.2258, 0.7269, 0.1558], ["Hf", 0.6508, 0.2138, 0.6558], ["O", 0.5105, 0.8373, 0.6022]]}, "run_times": ["r²SCAN and HSE06 on the channel's crystal in our DFT code (8 atoms): 120 s on 16 vCPUs (Intel Xeon).", "melt, quench and vibrations of the glass with PET-MAD, 6 runs (87 atoms): 775 to 842 s each on 4 vCPUs (Intel Xeon).", "r²SCAN relaxation of the glass in our DFT code, 6 runs (87 atoms): 113 to 552 s each on 16 vCPUs (AMD EPYC, Intel Xeon).", "levels of the glass in our DFT code, once with HSE06 and twice with dielectric-dependent PBE0, 6 runs (87 atoms): 281 to 565 s each on 16 vCPUs (AMD EPYC).", "melt and quench of the insulator on the channel with PET-MAD, 10 runs (220 atoms): 665 to 1,392 s each on 16 vCPUs (AMD EPYC, Intel Xeon).", "r²SCAN relaxation of the stack in our DFT code, 10 runs (220 atoms): 301 to 466 s each on 16 vCPUs (AMD EPYC, Intel Xeon)."]}